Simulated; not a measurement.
{"material": "amorphous Si₀.₉Al₀.₁O₀.₄₃N₁.₀₁ on 4H-SiC", "family": "amorphous insulators on GaN and silicon carbide", "design": {"channel": "4H-SiC", "host": "Si", "guest": "Al", "share": 0.1, "nitrogen": 0.7}, "what": "one periodic stack of amorphous Si₀.₉Al₀.₁O₀.₄₃N₁.₀₁ and 4H-SiC(0001), with two interfaces", "formula": "Al5C120H24N57O24Si165", "method": "Quenched from the melt with the learned potential PET-MAD, and partly relaxed in r²SCAN with the channel's inner planes held. The barriers use this stack's line-up, HSE06 edges for the channel, and dielectric-dependent PBE0 edges for the vibrating glass. The channel is two mirrored halves, whose backs are capped with hydrogen and face each other across a gap.", "check_against_measurements": {"summary": "Barriers for holes were compared with 18 photoemission values from three groups, mostly of simple oxides on GaN. A change of insulator within one group's values was 0.63 eV off, against 1.03 eV for predicting no change, but among the metal oxides alone it was hardly better than predicting no change. Barriers for electrons failed the same check (1.6 eV off, no better than no change), and oxynitrides, the interface's own dipole and the other properties are unchecked.", "properties": {"barrier for holes": {"bar": "missed, with an error in a change of 0.63 eV, where 0.5 was allowed and predicting no change gives 1.03", "least_change_taken_as_resolved": "0.65 eV"}}, "failed": {"barrier for electrons": "an error in a change of 1.63 eV, against a bar of 0.50 and 1.60 for predicting no change"}}, "known_limit": "Against 12 measured cases on GaN and SiC, ten of this method's conduction edges were within about 0.8 eV, as often high as low. MgO's was about 3 eV too low, and that of an oxide of Al and Ti 1.5 eV too high. So a change in the barrier for electrons between insulators was no better than predicting none.", "caveats": ["By our own rule, a cell is partly crystallised if its cations' strongest Bragg peak is over half a perfect crystal's. Glassy ones have 0.15 to 0.4 of it, and some lie between.", "The hybrid's gaps of these glasses can miss those of real films by about 2 eV either way. Silica's is 9.9 eV against a measured 8.9 (Afanas'ev and Stesmans, 2000), and MgO's barriers on GaN are 2.3 eV for holes and 0.1 for electrons, against a measured 1.2 and 2.8 (Supardan and colleagues, 2019)."], "quench_ps": 13.8, "partly_crystallised": false, "strongest_bragg_peak_of_the_cations": 0.224, "barriers_ev": {"electrons": 1.385, "holes": 1.007}, "r2scan_gap_at_one_k_point_ev": 2.324, "largest_force_left_ev_angstrom": 0.101, "structure_from_learned_potential": {"lattice_angstrom": [[9.228, 5.328, 0.0], [-9.228, 5.328, 0.0], [0.0, 0.0, 45.519]], "sites_fractional": [["Si", 0.9948, 0.4952, 0.605], ["Si", 0.1678, 0.837, 0.6024], ["Si", 0.9961, 0.999, 0.6041], ["Si", 0.1682, 0.3343, 0.6024], ["Si", 0.3328, 0.6726, 0.6029], ["Si", 0.3344, 0.1698, 0.5999], ["Si", 0.4953, 0.4989, 0.599], ["Si", 0.6612, 0.8312, 0.6015], ["Si", 0.5034, 0.0063, 0.6015], ["Si", 0.6631, 0.3306, 0.6011], ["Si", 0.8307, 0.6664, 0.6056], ["Si", 0.8352, 0.1666, 0.5998], ["C", 0.1626, 0.6659, 0.5904], ["C", 0.3346, 0.0022, 0.5879], ["C", 0.1635, 0.1655, 0.5881], ["C", 0.3301, 0.5036, 0.5879], ["C", 0.4985, 0.8369, 0.5877], ["C", 0.5, 0.3336, 0.587], ["C", 0.6664, 0.6666, 0.5883], ["C", 0.8312, 0.9969, 0.5889], ["C", 0.668, 0.1688, 0.587], ["C", 0.8303, 0.5004, 0.5899], ["C", 0.9976, 0.8324, 0.5899], ["C", 0.0026, 0.3344, 0.5882], ["Si", 0.1655, 0.6661, 0.5477], ["Si", 0.3334, 0.0001, 0.5465], ["Si", 0.1653, 0.166, 0.5468], ["Si", 0.3322, 0.501, 0.5465], ["Si", 0.4997, 0.8339, 0.5465], ["Si", 0.5004, 0.3333, 0.5459], ["Si", 0.6674, 0.6669, 0.5468], ["Si", 0.8335, 0.9992, 0.5469], ["Si", 0.6668, 0.167, 0.546], ["Si", 0.8329, 0.5006, 0.5476], ["Si", 0.999, 0.8327, 0.5476], ["Si", 0.0011, 0.3341, 0.5469], ["C", 0.1667, 0.5, 0.533], ["C", 0.3333, 0.8333, 0.533], ["C", 0.1667, 1.0, 0.533], ["C", 0.3333, 0.3333, 0.533], ["C", 0.5, 0.6667, 0.533], ["C", 0.5, 0.1667, 0.533], ["C", 0.6667, 0.5, 0.533], ["C", 0.8333, 0.8333, 0.533], ["C", 0.6667, 1.0, 0.533], ["C", 0.8333, 0.3333, 0.533], ["C", 0.0, 0.6667, 0.533], ["C", 0.0, 0.1667, 0.533], ["Si", 0.1667, 0.5, 0.4914], ["Si", 0.3333, 0.8333, 0.4914], ["Si", 0.1667, 1.0, 0.4914], ["Si", 0.3333, 0.3333, 0.4914], ["Si", 0.5, 0.6667, 0.4914], ["Si", 0.5, 0.1667, 0.4914], ["Si", 0.6667, 0.5, 0.4914], ["Si", 0.8333, 0.8333, 0.4914], ["Si", 0.6667, 1.0, 0.4914], ["Si", 0.8333, 0.3333, 0.4914], ["Si", 0.0, 0.6667, 0.4914], ["Si", 0.0, 0.1667, 0.4914], ["C", 0.1667, 0.6667, 0.4776], ["C", 0.3333, 0.0, 0.4776], ["C", 0.1667, 0.1667, 0.4776], ["C", 0.3333, 0.5, 0.4776], ["C", 0.5, 0.8333, 0.4776], ["C", 0.5, 0.3333, 0.4776], ["C", 0.6667, 0.6667, 0.4776], ["C", 0.8333, 0.0, 0.4776], ["C", 0.6667, 0.1667, 0.4776], ["C", 0.8333, 0.5, 0.4776], ["C", 0.0, 0.8333, 0.4776], ["C", 0.0, 0.3333, 0.4776], ["Si", 0.1667, 0.6667, 0.4361], ["Si", 0.3333, 0.0, 0.4361], ["Si", 0.1667, 0.1667, 0.4361], ["Si", 0.3333, 0.5, 0.4361], ["Si", 0.5, 0.8333, 0.4361], ["Si", 0.5, 0.3333, 0.4361], ["Si", 0.6667, 0.6667, 0.4361], ["Si", 0.8333, 0.0, 0.4361], ["Si", 0.6667, 0.1667, 0.4361], ["Si", 0.8333, 0.5, 0.4361], ["Si", 0.0, 0.8333, 0.4361], ["Si", 0.0, 0.3333, 0.4361], ["C", 1.0, 0.5, 0.4224], ["C", 0.1667, 0.8333, 0.4224], ["C", 0.0, 0.0, 0.4224], ["C", 0.1667, 0.3333, 0.4224], ["C", 0.3333, 0.6667, 0.4224], ["C", 0.3333, 0.1667, 0.4224], ["C", 0.5, 0.5, 0.4224], ["C", 0.6667, 0.8333, 0.4224], ["C", 0.5, 1.0, 0.4224], ["C", 0.6667, 0.3333, 0.4224], ["C", 0.8333, 0.6667, 0.4224], ["C", 0.8333, 0.1667, 0.4224], ["Si", 1.0, 0.5, 0.3808], ["Si", 0.1667, 0.8333, 0.3808], ["Si", 0.0, 0.0, 0.3808], ["Si", 0.1667, 0.3333, 0.3808], ["Si", 0.3333, 0.6667, 0.3808], ["Si", 0.3333, 0.1667, 0.3808], ["Si", 0.5, 0.5, 0.3808], ["Si", 0.6667, 0.8333, 0.3808], ["Si", 0.5, 1.0, 0.3808], ["Si", 0.6667, 0.3333, 0.3808], ["Si", 0.8333, 0.6667, 0.3808], ["Si", 0.8333, 0.1667, 0.3808], ["C", 0.1667, 0.6667, 0.3669], ["C", 0.3333, 0.0, 0.3669], ["C", 0.1667, 0.1667, 0.3669], ["C", 0.3333, 0.5, 0.3669], ["C", 0.5, 0.8333, 0.3669], ["C", 0.5, 0.3333, 0.3669], ["C", 0.6667, 0.6667, 0.3669], ["C", 0.8333, 0.0, 0.3669], ["C", 0.6667, 0.1667, 0.3669], ["C", 0.8333, 0.5, 0.3669], ["C", 0.0, 0.8333, 0.3669], ["C", 0.0, 0.3333, 0.3669], ["H", 0.1667, 0.6667, 0.3434], ["H", 0.3333, 0.0, 0.3434], ["H", 0.1667, 0.1667, 0.3434], ["H", 0.3333, 0.5, 0.3434], ["H", 0.5, 0.8333, 0.3434], ["H", 0.5, 0.3333, 0.3434], ["H", 0.6667, 0.6667, 0.3434], ["H", 0.8333, 0.0, 0.3434], ["H", 0.6667, 0.1667, 0.3434], ["H", 0.8333, 0.5, 0.3434], ["H", 0.0, 0.8333, 0.3434], ["H", 0.0, 0.3333, 0.3434], ["Si", 0.0009, 0.5057, 1.0], ["Si", 0.1669, 0.8364, 0.0008], ["Si", 0.0042, 0.0081, 0.9994], ["Si", 0.17, 0.3427, 0.0036], ["Si", 0.3392, 0.674, 0.0015], ["Si", 0.3329, 0.1709, 0.0002], ["Si", 0.5067, 0.4996, 0.9984], ["Si", 0.6679, 0.8359, 0.9956], ["Si", 0.4982, 0.0041, 0.9996], ["Si", 0.6711, 0.3364, 0.9993], ["Si", 0.8429, 0.6733, 0.9993], ["Si", 0.8306, 0.164, 0.0009], ["C", 0.1685, 0.6693, 0.015], ["C", 0.3324, 0.0038, 0.014], ["C", 0.1687, 0.1729, 0.0146], ["C", 0.3421, 0.5065, 0.0137], ["C", 0.5051, 0.8395, 0.0131], ["C", 0.5024, 0.3345, 0.0136], ["C", 0.6709, 0.6704, 0.011], ["C", 0.833, 0.9985, 0.0134], ["C", 0.6665, 0.1683, 0.0134], ["C", 0.8356, 0.5045, 0.0136], ["C", 0.0029, 0.8407, 0.0136], ["C", 0.9971, 0.3361, 0.0146], ["Si", 0.1668, 0.667, 0.0558], ["Si", 0.3332, 0.0006, 0.0554], ["Si", 0.1668, 0.1672, 0.0557], ["Si", 0.3357, 0.5014, 0.0555], ["Si", 0.5016, 0.8348, 0.0548], ["Si", 0.5004, 0.3336, 0.0551], ["Si", 0.6675, 0.6679, 0.0541], ["Si", 0.8326, 0.9988, 0.0549], ["Si", 0.6664, 0.1668, 0.0551], ["Si", 0.8338, 0.5008, 0.0552], ["Si", 0.0003, 0.8347, 0.0552], ["Si", 0.9987, 0.3338, 0.0557], ["C", 0.1667, 0.5, 0.069], ["C", 0.3333, 0.8333, 0.069], ["C", 0.1667, 1.0, 0.069], ["C", 0.3333, 0.3333, 0.069], ["C", 0.5, 0.6667, 0.069], ["C", 0.5, 0.1667, 0.069], ["C", 0.6667, 0.5, 0.069], ["C", 0.8333, 0.8333, 0.069], ["C", 0.6667, 1.0, 0.069], ["C", 0.8333, 0.3333, 0.069], ["C", 0.0, 0.6667, 0.069], ["C", 0.0, 0.1667, 0.069], ["Si", 0.1667, 0.5, 0.1106], ["Si", 0.3333, 0.8333, 0.1106], ["Si", 0.1667, 1.0, 0.1106], ["Si", 0.3333, 0.3333, 0.1106], ["Si", 0.5, 0.6667, 0.1106], ["Si", 0.5, 0.1667, 0.1106], ["Si", 0.6667, 0.5, 0.1106], ["Si", 0.8333, 0.8333, 0.1106], ["Si", 0.6667, 1.0, 0.1106], ["Si", 0.8333, 0.3333, 0.1106], ["Si", 0.0, 0.6667, 0.1106], ["Si", 0.0, 0.1667, 0.1106], ["C", 0.1667, 0.6667, 0.1245], ["C", 0.3333, 0.0, 0.1245], ["C", 0.1667, 0.1667, 0.1245], ["C", 0.3333, 0.5, 0.1245], ["C", 0.5, 0.8333, 0.1245], ["C", 0.5, 0.3333, 0.1245], ["C", 0.6667, 0.6667, 0.1245], ["C", 0.8333, 0.0, 0.1245], ["C", 0.6667, 0.1667, 0.1245], ["C", 0.8333, 0.5, 0.1245], ["C", 0.0, 0.8333, 0.1245], ["C", 0.0, 0.3333, 0.1245], ["Si", 0.1667, 0.6667, 0.166], ["Si", 0.3333, 0.0, 0.166], ["Si", 0.1667, 0.1667, 0.166], ["Si", 0.3333, 0.5, 0.166], ["Si", 0.5, 0.8333, 0.166], ["Si", 0.5, 0.3333, 0.166], ["Si", 0.6667, 0.6667, 0.166], ["Si", 0.8333, 0.0, 0.166], ["Si", 0.6667, 0.1667, 0.166], ["Si", 0.8333, 0.5, 0.166], ["Si", 0.0, 0.8333, 0.166], ["Si", 0.0, 0.3333, 0.166], ["C", 1.0, 0.5, 0.1797], ["C", 0.1667, 0.8333, 0.1797], ["C", 0.0, 0.0, 0.1797], ["C", 0.1667, 0.3333, 0.1797], ["C", 0.3333, 0.6667, 0.1797], ["C", 0.3333, 0.1667, 0.1797], ["C", 0.5, 0.5, 0.1797], ["C", 0.6667, 0.8333, 0.1797], ["C", 0.5, 1.0, 0.1797], ["C", 0.6667, 0.3333, 0.1797], ["C", 0.8333, 0.6667, 0.1797], ["C", 0.8333, 0.1667, 0.1797], ["Si", 1.0, 0.5, 0.2213], ["Si", 0.1667, 0.8333, 0.2213], ["Si", 0.0, 0.0, 0.2213], ["Si", 0.1667, 0.3333, 0.2213], ["Si", 0.3333, 0.6667, 0.2213], ["Si", 0.3333, 0.1667, 0.2213], ["Si", 0.5, 0.5, 0.2213], ["Si", 0.6667, 0.8333, 0.2213], ["Si", 0.5, 1.0, 0.2213], ["Si", 0.6667, 0.3333, 0.2213], ["Si", 0.8333, 0.6667, 0.2213], ["Si", 0.8333, 0.1667, 0.2213], ["C", 0.1667, 0.6667, 0.2351], ["C", 0.3333, 0.0, 0.2351], ["C", 0.1667, 0.1667, 0.2351], ["C", 0.3333, 0.5, 0.2351], ["C", 0.5, 0.8333, 0.2351], ["C", 0.5, 0.3333, 0.2351], ["C", 0.6667, 0.6667, 0.2351], ["C", 0.8333, 0.0, 0.2351], ["C", 0.6667, 0.1667, 0.2351], ["C", 0.8333, 0.5, 0.2351], ["C", 0.0, 0.8333, 0.2351], ["C", 0.0, 0.3333, 0.2351], ["H", 0.1667, 0.6667, 0.2586], ["H", 0.3333, 0.0, 0.2586], ["H", 0.1667, 0.1667, 0.2586], ["H", 0.3333, 0.5, 0.2586], ["H", 0.5, 0.8333, 0.2586], ["H", 0.5, 0.3333, 0.2586], ["H", 0.6667, 0.6667, 0.2586], ["H", 0.8333, 0.0, 0.2586], ["H", 0.6667, 0.1667, 0.2586], ["H", 0.8333, 0.5, 0.2586], ["H", 0.0, 0.8333, 0.2586], ["H", 0.0, 0.3333, 0.2586], ["O", 0.596, 0.1873, 0.7516], ["Si", 0.3264, 0.1709, 0.7009], ["Si", 0.8402, 0.3108, 0.6511], ["O", 0.3506, 0.7073, 0.6389], ["Si", 0.8132, 0.6617, 0.6824], ["Si", 0.6121, 0.4279, 0.9411], ["N", 0.3667, 0.3443, 0.6902], ["N", 0.8913, 0.2918, 0.7336], ["N", 0.2818, 0.6639, 0.869], ["Al", 0.597, 0.1662, 0.9391], ["Si", 0.8372, 0.6232, 0.8902], ["N", 0.17, 0.045, 0.6861], ["N", 0.668, 0.8395, 0.9572], ["N", 0.5171, 0.0083, 0.6401], ["N", 0.3632, 0.1648, 0.8683], ["N", 0.6392, 0.6065, 0.8144], ["N", 0.2017, 0.6163, 0.7574], ["Si", 0.6275, 0.6474, 0.6501], ["N", 0.3267, 0.6776, 0.9633], ["Si", 0.7462, 0.0011, 0.9384], ["Si", 0.3199, 0.188, 0.9289], ["O", 0.4893, 0.9454, 0.8715], ["Si", 0.2716, 0.9591, 0.8122], ["Si", 0.9926, 0.0068, 0.68], ["N", 0.1669, 0.8268, 0.9628], ["N", 0.3861, 0.6156, 0.714], ["N", 0.9693, 0.4683, 0.6413], ["Si", 0.4742, 0.7818, 0.8647], ["Si", 0.4478, 0.3325, 0.8851], ["N", 0.9133, 0.6632, 0.8015], ["Si", 0.6498, 0.1833, 0.8195], ["N", 0.874, 0.5113, 0.7494], ["O", 0.0327, 0.0176, 0.866], ["N", 0.3149, 0.3247, 0.9085], ["Si", 0.0152, 0.6812, 0.9458], ["N", 0.6564, 0.8294, 0.733], ["Si", 0.8576, 0.9205, 0.8736], ["N", 0.8377, 0.1551, 0.9628], ["N", 0.478, 0.9987, 0.9619], ["O", 0.8787, 0.6803, 0.9636], ["Si", 0.8429, 0.8817, 0.7322], ["O", 0.8353, 0.1704, 0.6355], ["Si", 0.2095, 0.5241, 0.7274], ["Si", 0.4932, 0.8063, 0.719], ["Al", 0.2, 0.6061, 0.797], ["N", 0.7677, 0.0064, 0.8615], ["N", 0.8424, 0.9236, 0.9134], ["Si", 0.808, 0.7468, 0.8026], ["N", 0.4864, 0.4908, 0.6366], ["N", 0.4673, 0.1367, 0.6945], ["N", 0.094, 0.8215, 0.7497], ["N", 0.3057, 0.5374, 0.8175], ["O", 0.7374, 0.2287, 0.6797], ["N", 0.1876, 0.0276, 0.7937], ["N", 0.7978, 0.667, 0.6434], ["Si", 0.615, 0.6745, 0.7536], ["Si", 0.1891, 0.5108, 0.8459], ["O", 0.7052, 0.0726, 0.8077], ["Si", 0.6758, 0.078, 0.8786], ["N", 0.5472, 0.7935, 0.8318], ["O", 0.5207, 0.8769, 0.6866], ["O", 0.2049, 0.5022, 0.9175], ["N", 0.1758, 0.0282, 0.9126], ["Al", 0.1768, 0.7638, 0.8829], ["Si", 0.0119, 0.2066, 0.9537], ["N", 0.0305, 0.1972, 0.917], ["N", 0.6825, 0.0852, 0.9153], ["N", 0.1571, 0.3612, 0.9662], ["Si", 0.3437, 0.341, 0.6519], ["Si", 0.4653, 0.0816, 0.7313], ["N", 0.0199, 0.527, 0.9605], ["Si", 0.1321, 0.004, 0.7597], ["N", 0.7815, 0.7372, 0.8717], ["Si", 0.7215, 0.9473, 0.8247], ["O", 0.2612, 0.8101, 0.7943], ["Si", 0.4759, 0.515, 0.7065], ["N", 0.3348, 0.1791, 0.6383], ["Si", 0.501, 0.8459, 0.6518], ["Si", 0.8858, 0.5096, 0.8235], ["O", 0.0927, 0.5341, 0.7053], ["Si", 0.0207, 0.0248, 0.9252], ["Si", 0.1694, 0.3373, 0.9002], ["O", 0.9632, 0.1333, 0.6936], ["O", 0.1631, 0.3515, 0.7313], ["Si", 0.6716, 0.5743, 0.8497], ["N", 0.0169, 0.0027, 0.642], ["N", 0.6317, 0.806, 0.6395], ["O", 0.5225, 0.4879, 0.9622], ["O", 0.6556, 0.2982, 0.6384], ["N", 0.0585, 0.5281, 0.8268], ["N", 0.0224, 0.0503, 0.9623], ["N", 0.8879, 0.8407, 0.6977], ["Si", 0.5734, 0.1553, 0.6641], ["O", 0.3234, 0.1769, 0.9641], ["O", 0.3132, 0.1123, 0.7366], ["Si", 0.1884, 0.0304, 0.8733], ["N", 0.7039, 0.5683, 0.9176], ["O", 0.5059, 0.6764, 0.7776], ["O", 0.5408, 0.5124, 0.7391], ["N", 0.0029, 0.6835, 0.9068], ["N", 0.5139, 0.7258, 0.8982], ["O", 0.861, 0.5473, 0.694], ["Si", 0.996, 0.2112, 0.7271], ["Si", 0.173, 0.5191, 0.9537], ["N", 0.2202, 0.907, 0.8533], ["N", 0.7644, 0.3469, 0.8041], ["Si", 0.3393, 0.6707, 0.9062], ["O", 0.1397, 0.3699, 0.8672], ["N", 0.4554, 0.073, 0.8183], ["N", 0.8422, 0.9073, 0.8128], ["N", 0.4018, 0.8948, 0.7364], ["N", 0.8093, 0.5295, 0.8562], ["N", 0.997, 0.0465, 0.7443], ["N", 0.8033, 0.7421, 0.7598], ["O", 0.1848, 0.8735, 0.6383], ["Si", 0.4499, 0.0771, 0.8554], ["Al", 0.6692, 0.7284, 0.9205], ["O", 0.1974, 0.3366, 0.6386], ["Si", 0.9275, 0.4683, 0.7178], ["Si", 0.2408, 0.792, 0.7561], ["Si", 0.185, 0.018, 0.6499], ["N", 0.5115, 0.4701, 0.8636], ["N", 0.6438, 0.1928, 0.8582], ["Si", 0.328, 0.8418, 0.9506], ["Si", 0.4895, 0.6341, 0.8126], ["Al", 0.7753, 0.3197, 0.7631], ["N", 0.5049, 0.267, 0.9183], ["Si", 0.9287, 0.6739, 0.7635], ["N", 0.6289, 0.6121, 0.6864], ["N", 0.6732, 0.3355, 0.9619], ["N", 0.2966, 0.7976, 0.9153]]}, "structure_after_r2scan": {"lattice_angstrom": [[9.228, 5.328, 0.0], [-9.228, 5.328, 0.0], [0.0, 0.0, 45.519]], "sites_fractional": [["Si", 0.9945, 0.4936, 0.605], ["Si", 0.1678, 0.8357, 0.6022], ["Si", 0.9959, 0.9973, 0.604], ["Si", 0.1684, 0.3327, 0.6023], ["Si", 0.3325, 0.6709, 0.6028], ["Si", 0.3338, 0.1678, 0.5997], ["Si", 0.4948, 0.4972, 0.5992], ["Si", 0.6613, 0.829, 0.6017], ["Si", 0.5037, 0.0042, 0.6016], ["Si", 0.6629, 0.3286, 0.6009], ["Si", 0.8306, 0.664, 0.6054], ["Si", 0.8355, 0.1657, 0.5999], ["C", 0.1628, 0.665, 0.5904], ["C", 0.3352, 0.0009, 0.5878], ["C", 0.1633, 0.1639, 0.588], ["C", 0.3302, 0.5025, 0.5879], ["C", 0.4988, 0.8352, 0.5877], ["C", 0.4996, 0.3322, 0.587], ["C", 0.6663, 0.665, 0.5883], ["C", 0.8308, 0.9958, 0.589], ["C", 0.6681, 0.1671, 0.5869], ["C", 0.8302, 0.4988, 0.5897], ["C", 0.9974, 0.8308, 0.5897], ["C", 0.0031, 0.3331, 0.5881], ["Si", 0.1654, 0.6658, 0.5477], ["Si", 0.3337, 1.0, 0.5465], ["Si", 0.1651, 0.1657, 0.5468], ["Si", 0.332, 0.5009, 0.5466], ["Si", 0.4997, 0.8338, 0.5466], ["Si", 0.5004, 0.333, 0.5459], ["Si", 0.6673, 0.6665, 0.5468], ["Si", 0.8333, 0.999, 0.547], ["Si", 0.6667, 0.1667, 0.5461], ["Si", 0.8329, 0.5003, 0.5476], ["Si", 0.999, 0.8323, 0.5476], ["Si", 0.0014, 0.3339, 0.5469], ["C", 0.1667, 0.5, 0.533], ["C", 0.3333, 0.8333, 0.533], ["C", 0.1667, 1.0, 0.533], ["C", 0.3333, 0.3333, 0.533], ["C", 0.5, 0.6667, 0.533], ["C", 0.5, 0.1667, 0.533], ["C", 0.6667, 0.5, 0.533], ["C", 0.8333, 0.8333, 0.533], ["C", 0.6667, 1.0, 0.533], ["C", 0.8333, 0.3333, 0.533], ["C", 0.0, 0.6667, 0.533], ["C", 0.0, 0.1667, 0.533], ["Si", 0.1667, 0.5, 0.4914], ["Si", 0.3333, 0.8333, 0.4914], ["Si", 0.1667, 1.0, 0.4914], ["Si", 0.3333, 0.3333, 0.4914], ["Si", 0.5, 0.6667, 0.4914], ["Si", 0.5, 0.1667, 0.4914], ["Si", 0.6667, 0.5, 0.4914], ["Si", 0.8333, 0.8333, 0.4914], ["Si", 0.6667, 1.0, 0.4914], ["Si", 0.8333, 0.3333, 0.4914], ["Si", 0.0, 0.6667, 0.4914], ["Si", 0.0, 0.1667, 0.4914], ["C", 0.1667, 0.6667, 0.4776], ["C", 0.3333, 0.0, 0.4776], ["C", 0.1667, 0.1667, 0.4776], ["C", 0.3333, 0.5, 0.4776], ["C", 0.5, 0.8333, 0.4776], ["C", 0.5, 0.3333, 0.4776], ["C", 0.6667, 0.6667, 0.4776], ["C", 0.8333, 0.0, 0.4776], ["C", 0.6667, 0.1667, 0.4776], ["C", 0.8333, 0.5, 0.4776], ["C", 0.0, 0.8333, 0.4776], ["C", 0.0, 0.3333, 0.4776], ["Si", 0.1667, 0.6667, 0.4361], ["Si", 0.3333, 0.0, 0.4361], ["Si", 0.1667, 0.1667, 0.4361], ["Si", 0.3333, 0.5, 0.4361], ["Si", 0.5, 0.8333, 0.4361], ["Si", 0.5, 0.3333, 0.4361], ["Si", 0.6667, 0.6667, 0.4361], ["Si", 0.8333, 0.0, 0.4361], ["Si", 0.6667, 0.1667, 0.4361], ["Si", 0.8333, 0.5, 0.4361], ["Si", 0.0, 0.8333, 0.4361], ["Si", 0.0, 0.3333, 0.4361], ["C", 1.0, 0.5, 0.4224], ["C", 0.1667, 0.8333, 0.4224], ["C", 0.0, 0.0, 0.4224], ["C", 0.1667, 0.3333, 0.4224], ["C", 0.3333, 0.6667, 0.4224], ["C", 0.3333, 0.1667, 0.4224], ["C", 0.5, 0.5, 0.4224], ["C", 0.6667, 0.8333, 0.4224], ["C", 0.5, 1.0, 0.4224], ["C", 0.6667, 0.3333, 0.4224], ["C", 0.8333, 0.6667, 0.4224], ["C", 0.8333, 0.1667, 0.4224], ["Si", 1.0, 0.5, 0.3808], ["Si", 0.1667, 0.8333, 0.3808], ["Si", 0.0, 0.0, 0.3808], ["Si", 0.1667, 0.3333, 0.3808], ["Si", 0.3333, 0.6667, 0.3808], ["Si", 0.3333, 0.1667, 0.3808], ["Si", 0.5, 0.5, 0.3808], ["Si", 0.6667, 0.8333, 0.3808], ["Si", 0.5, 1.0, 0.3808], ["Si", 0.6667, 0.3333, 0.3808], ["Si", 0.8333, 0.6667, 0.3808], ["Si", 0.8333, 0.1667, 0.3808], ["C", 0.1667, 0.6667, 0.3669], ["C", 0.3333, 0.0, 0.3669], ["C", 0.1667, 0.1667, 0.3669], ["C", 0.3333, 0.5, 0.3669], ["C", 0.5, 0.8333, 0.3669], ["C", 0.5, 0.3333, 0.3669], ["C", 0.6667, 0.6667, 0.3669], ["C", 0.8333, 0.0, 0.3669], ["C", 0.6667, 0.1667, 0.3669], ["C", 0.8333, 0.5, 0.3669], ["C", 0.0, 0.8333, 0.3669], ["C", 0.0, 0.3333, 0.3669], ["H", 0.1667, 0.6667, 0.3434], ["H", 0.3333, 0.0, 0.3434], ["H", 0.1667, 0.1667, 0.3434], ["H", 0.3333, 0.5, 0.3434], ["H", 0.5, 0.8333, 0.3434], ["H", 0.5, 0.3333, 0.3434], ["H", 0.6667, 0.6667, 0.3434], ["H", 0.8333, 0.0, 0.3434], ["H", 0.6667, 0.1667, 0.3434], ["H", 0.8333, 0.5, 0.3434], ["H", 0.0, 0.8333, 0.3434], ["H", 0.0, 0.3333, 0.3434], ["Si", 0.9996, 0.5024, 0.0001], ["Si", 0.1658, 0.8335, 0.0007], ["Si", 0.0029, 0.0048, 0.9996], ["Si", 0.1691, 0.3392, 0.0036], ["Si", 0.3378, 0.6703, 0.0016], ["Si", 0.332, 0.1684, 0.0003], ["Si", 0.5063, 0.4964, 0.9986], ["Si", 0.6667, 0.832, 0.996], ["Si", 0.4968, 0.0008, 0.9995], ["Si", 0.6698, 0.3328, 0.9993], ["Si", 0.8416, 0.6701, 0.9995], ["Si", 0.8296, 0.1608, 0.0008], ["C", 0.1674, 0.6667, 0.015], ["C", 0.3316, 0.0014, 0.0139], ["C", 0.168, 0.1701, 0.0146], ["C", 0.3414, 0.5035, 0.0136], ["C", 0.5037, 0.8364, 0.0132], ["C", 0.5015, 0.3316, 0.0137], ["C", 0.6701, 0.6673, 0.0112], ["C", 0.832, 0.9959, 0.0135], ["C", 0.6657, 0.1652, 0.0134], ["C", 0.8342, 0.5014, 0.0137], ["C", 0.0019, 0.8377, 0.0136], ["C", 0.9961, 0.3331, 0.0146], ["Si", 0.1665, 0.6666, 0.0557], ["Si", 0.3329, 0.0002, 0.0553], ["Si", 0.1667, 0.1668, 0.0557], ["Si", 0.3357, 0.5009, 0.0554], ["Si", 0.5013, 0.8343, 0.0549], ["Si", 0.5002, 0.333, 0.0551], ["Si", 0.6675, 0.6672, 0.0542], ["Si", 0.8324, 0.9983, 0.0549], ["Si", 0.6661, 0.1661, 0.0551], ["Si", 0.8336, 0.5002, 0.0552], ["Si", 0.0002, 0.8345, 0.0552], ["Si", 0.9983, 0.3333, 0.0557], ["C", 0.1667, 0.5, 0.069], ["C", 0.3333, 0.8333, 0.069], ["C", 0.1667, 1.0, 0.069], ["C", 0.3333, 0.3333, 0.069], ["C", 0.5, 0.6667, 0.069], ["C", 0.5, 0.1667, 0.069], ["C", 0.6667, 0.5, 0.069], ["C", 0.8333, 0.8333, 0.069], ["C", 0.6667, 1.0, 0.069], ["C", 0.8333, 0.3333, 0.069], ["C", 0.0, 0.6667, 0.069], ["C", 0.0, 0.1667, 0.069], ["Si", 0.1667, 0.5, 0.1106], ["Si", 0.3333, 0.8333, 0.1106], ["Si", 0.1667, 1.0, 0.1106], ["Si", 0.3333, 0.3333, 0.1106], ["Si", 0.5, 0.6667, 0.1106], ["Si", 0.5, 0.1667, 0.1106], ["Si", 0.6667, 0.5, 0.1106], ["Si", 0.8333, 0.8333, 0.1106], ["Si", 0.6667, 1.0, 0.1106], ["Si", 0.8333, 0.3333, 0.1106], ["Si", 0.0, 0.6667, 0.1106], ["Si", 0.0, 0.1667, 0.1106], ["C", 0.1667, 0.6667, 0.1245], ["C", 0.3333, 0.0, 0.1245], ["C", 0.1667, 0.1667, 0.1245], ["C", 0.3333, 0.5, 0.1245], ["C", 0.5, 0.8333, 0.1245], ["C", 0.5, 0.3333, 0.1245], ["C", 0.6667, 0.6667, 0.1245], ["C", 0.8333, 0.0, 0.1245], ["C", 0.6667, 0.1667, 0.1245], ["C", 0.8333, 0.5, 0.1245], ["C", 0.0, 0.8333, 0.1245], ["C", 0.0, 0.3333, 0.1245], ["Si", 0.1667, 0.6667, 0.166], ["Si", 0.3333, 0.0, 0.166], ["Si", 0.1667, 0.1667, 0.166], ["Si", 0.3333, 0.5, 0.166], ["Si", 0.5, 0.8333, 0.166], ["Si", 0.5, 0.3333, 0.166], ["Si", 0.6667, 0.6667, 0.166], ["Si", 0.8333, 0.0, 0.166], ["Si", 0.6667, 0.1667, 0.166], ["Si", 0.8333, 0.5, 0.166], ["Si", 0.0, 0.8333, 0.166], ["Si", 0.0, 0.3333, 0.166], ["C", 1.0, 0.5, 0.1797], ["C", 0.1667, 0.8333, 0.1797], ["C", 0.0, 0.0, 0.1797], ["C", 0.1667, 0.3333, 0.1797], ["C", 0.3333, 0.6667, 0.1797], ["C", 0.3333, 0.1667, 0.1797], ["C", 0.5, 0.5, 0.1797], ["C", 0.6667, 0.8333, 0.1797], ["C", 0.5, 1.0, 0.1797], ["C", 0.6667, 0.3333, 0.1797], ["C", 0.8333, 0.6667, 0.1797], ["C", 0.8333, 0.1667, 0.1797], ["Si", 1.0, 0.5, 0.2213], ["Si", 0.1667, 0.8333, 0.2213], ["Si", 0.0, 0.0, 0.2213], ["Si", 0.1667, 0.3333, 0.2213], ["Si", 0.3333, 0.6667, 0.2213], ["Si", 0.3333, 0.1667, 0.2213], ["Si", 0.5, 0.5, 0.2213], ["Si", 0.6667, 0.8333, 0.2213], ["Si", 0.5, 1.0, 0.2213], ["Si", 0.6667, 0.3333, 0.2213], ["Si", 0.8333, 0.6667, 0.2213], ["Si", 0.8333, 0.1667, 0.2213], ["C", 0.1667, 0.6667, 0.2351], ["C", 0.3333, 0.0, 0.2351], ["C", 0.1667, 0.1667, 0.2351], ["C", 0.3333, 0.5, 0.2351], ["C", 0.5, 0.8333, 0.2351], ["C", 0.5, 0.3333, 0.2351], ["C", 0.6667, 0.6667, 0.2351], ["C", 0.8333, 0.0, 0.2351], ["C", 0.6667, 0.1667, 0.2351], ["C", 0.8333, 0.5, 0.2351], ["C", 0.0, 0.8333, 0.2351], ["C", 0.0, 0.3333, 0.2351], ["H", 0.1667, 0.6667, 0.2586], ["H", 0.3333, 0.0, 0.2586], ["H", 0.1667, 0.1667, 0.2586], ["H", 0.3333, 0.5, 0.2586], ["H", 0.5, 0.8333, 0.2586], ["H", 0.5, 0.3333, 0.2586], ["H", 0.6667, 0.6667, 0.2586], ["H", 0.8333, 0.0, 0.2586], ["H", 0.6667, 0.1667, 0.2586], ["H", 0.8333, 0.5, 0.2586], ["H", 0.0, 0.8333, 0.2586], ["H", 0.0, 0.3333, 0.2586], ["O", 0.5933, 0.1761, 0.7514], ["Si", 0.3248, 0.1627, 0.7011], ["Si", 0.8386, 0.3108, 0.6509], ["O", 0.3496, 0.7041, 0.6388], ["Si", 0.8127, 0.6534, 0.6821], ["Si", 0.6107, 0.4216, 0.9412], ["N", 0.3664, 0.3364, 0.6902], ["N", 0.8888, 0.2791, 0.7341], ["N", 0.2798, 0.654, 0.8692], ["Al", 0.5966, 0.16, 0.939], ["Si", 0.8356, 0.6152, 0.8901], ["N", 0.1686, 0.0387, 0.686], ["N", 0.6678, 0.8332, 0.9577], ["N", 0.5188, 0.0044, 0.6404], ["N", 0.3613, 0.1555, 0.8683], ["N", 0.6377, 0.5958, 0.8141], ["N", 0.1995, 0.6051, 0.7573], ["Si", 0.6269, 0.6427, 0.6503], ["N", 0.3244, 0.6719, 0.9632], ["Si", 0.7432, 0.9935, 0.9386], ["Si", 0.319, 0.1818, 0.929], ["O", 0.4881, 0.9342, 0.8714], ["Si", 0.2713, 0.9495, 0.8119], ["Si", 0.9904, 0.998, 0.68], ["N", 0.1655, 0.8215, 0.9627], ["N", 0.3829, 0.6043, 0.7139], ["N", 0.9681, 0.468, 0.6412], ["Si", 0.4731, 0.7707, 0.8646], ["Si", 0.4459, 0.3231, 0.8848], ["N", 0.9097, 0.6505, 0.8012], ["Si", 0.6465, 0.1722, 0.8197], ["N", 0.8704, 0.4985, 0.7493], ["O", 0.0303, 0.0051, 0.8661], ["N", 0.3145, 0.318, 0.9085], ["Si", 0.0133, 0.6755, 0.9459], ["N", 0.6538, 0.8181, 0.7328], ["Si", 0.8551, 0.91, 0.8739], ["N", 0.8365, 0.1494, 0.9625], ["N", 0.4768, 0.9925, 0.9616], ["O", 0.8781, 0.6759, 0.9638], ["Si", 0.8405, 0.8712, 0.7321], ["O", 0.8363, 0.171, 0.6356], ["Si", 0.206, 0.5111, 0.7273], ["Si", 0.4897, 0.7949, 0.7191], ["Al", 0.1982, 0.596, 0.7969], ["N", 0.7661, 0.9963, 0.8616], ["N", 0.8402, 0.9152, 0.9136], ["Si", 0.8057, 0.7357, 0.8022], ["N", 0.4856, 0.4867, 0.6368], ["N", 0.4654, 0.1284, 0.6945], ["N", 0.0907, 0.8096, 0.7494], ["N", 0.3047, 0.5291, 0.8175], ["O", 0.7383, 0.229, 0.6798], ["N", 0.1879, 0.0178, 0.7931], ["N", 0.7967, 0.6616, 0.6433], ["Si", 0.6137, 0.6643, 0.7536], ["Si", 0.1875, 0.5009, 0.8456], ["O", 0.7023, 0.0616, 0.8079], ["Si", 0.6731, 0.0675, 0.8785], ["N", 0.5464, 0.7829, 0.8318], ["O", 0.5175, 0.8668, 0.6868], ["O", 0.2037, 0.4946, 0.9175], ["N", 0.1746, 0.0223, 0.9128], ["Al", 0.1751, 0.7541, 0.883], ["Si", 0.0107, 0.202, 0.9536], ["N", 0.0294, 0.19, 0.9169], ["N", 0.6804, 0.0771, 0.9152], ["N", 0.1551, 0.3565, 0.9662], ["Si", 0.3428, 0.3365, 0.652], ["Si", 0.4626, 0.0704, 0.7312], ["N", 0.0183, 0.522, 0.9604], ["Si", 0.1299, 0.9914, 0.7594], ["N", 0.7815, 0.7278, 0.8712], ["Si", 0.7205, 0.9371, 0.8248], ["O", 0.2583, 0.7988, 0.7941], ["Si", 0.4754, 0.5067, 0.7066], ["N", 0.3334, 0.1758, 0.6382], ["Si", 0.5003, 0.841, 0.6519], ["Si", 0.8833, 0.4978, 0.8234], ["O", 0.0879, 0.5187, 0.7051], ["Si", 0.0189, 0.0182, 0.9253], ["Si", 0.1687, 0.3296, 0.9002], ["O", 0.96, 0.1229, 0.6939], ["O", 0.1606, 0.3387, 0.7313], ["Si", 0.6702, 0.564, 0.8494], ["N", 0.0159, 0.9985, 0.642], ["N", 0.6301, 0.8008, 0.6395], ["O", 0.5231, 0.4832, 0.9623], ["O", 0.6546, 0.2941, 0.6383], ["N", 0.0564, 0.5166, 0.8266], ["N", 0.021, 0.0465, 0.9623], ["N", 0.887, 0.8315, 0.6975], ["Si", 0.5738, 0.1509, 0.6643], ["O", 0.3221, 0.1729, 0.9642], ["O", 0.3099, 0.1009, 0.7365], ["Si", 0.1872, 0.0208, 0.8735], ["N", 0.7038, 0.5622, 0.9179], ["O", 0.5046, 0.6662, 0.7776], ["O", 0.5396, 0.5023, 0.7391], ["N", 0.0017, 0.6769, 0.9069], ["N", 0.5123, 0.7158, 0.8984], ["O", 0.8592, 0.5384, 0.6941], ["Si", 0.9935, 0.1981, 0.7276], ["Si", 0.1708, 0.5135, 0.9536], ["N", 0.2216, 0.8985, 0.8533], ["N", 0.7628, 0.3353, 0.8042], ["Si", 0.3385, 0.6631, 0.9064], ["O", 0.1399, 0.3613, 0.8672], ["N", 0.4535, 0.0629, 0.8182], ["N", 0.8395, 0.8962, 0.8123], ["N", 0.3987, 0.8838, 0.7363], ["N", 0.8083, 0.5197, 0.8562], ["N", 0.9947, 0.035, 0.7442], ["N", 0.8018, 0.7312, 0.7595], ["O", 0.1846, 0.8714, 0.638], ["Si", 0.4455, 0.0644, 0.8554], ["Al", 0.6676, 0.721, 0.9214], ["O", 0.198, 0.3341, 0.6384], ["Si", 0.9234, 0.4541, 0.718], ["Si", 0.2372, 0.7803, 0.756], ["Si", 0.1845, 0.015, 0.6498], ["N", 0.5104, 0.4605, 0.8633], ["N", 0.64, 0.1812, 0.8583], ["Si", 0.326, 0.8358, 0.9504], ["Si", 0.4882, 0.6238, 0.8125], ["Al", 0.773, 0.3072, 0.7633], ["N", 0.5038, 0.2605, 0.9183], ["Si", 0.9259, 0.6612, 0.7633], ["N", 0.6283, 0.6033, 0.6864], ["N", 0.6709, 0.3286, 0.9619], ["N", 0.2952, 0.7896, 0.9152]]}, "definitions": "The barrier for holes is the channel's valence edge less the insulator's, and that for electrons is the insulator's conduction edge less the channel's. By our own rule, the glass's valence edge passes over one filled level for every 20 anions, which in oxides usually puts it 0.2 to 0.7 eV under the highest, and with nitrogen can put it further. Its conduction edge passes over up to as many empty levels that are spread over fewer than ten atoms.", "run_times": ["r²SCAN and HSE06 on the channel's crystal (8 atoms): 8 s on 16 vCPUs (Intel Xeon).", "melt, quench and vibrations of the glass with PET-MAD, 6 runs (127 atoms): 2,326 to 2,972 s each on 4 vCPUs (AMD EPYC).", "r²SCAN relaxation of the glass in the DFT code, 6 runs (127 atoms): 97 to 188 s each on 16 vCPUs (AMD EPYC, Intel Xeon).", "levels of the glass in the DFT code, once with HSE06 and twice with dielectric-dependent PBE0, 6 runs (127 atoms): 137 to 743 s each on 16 vCPUs (AMD EPYC, Intel Xeon).", "melt and quench of the insulator on the channel with PET-MAD, 10 runs (299 atoms): 619 to 1,753 s each on 16 vCPUs (AMD EPYC, Intel Xeon).", "r²SCAN relaxation of the stack in the DFT code, 10 runs (395 atoms): 147 to 484 s each on 16 vCPUs (Intel Xeon)."]}